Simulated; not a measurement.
{"formula": "CsNp(SO4)2", "space_group": "P2_1/c", "property": "magnetic ordering temperature, exchange couplings and magnons", "method": {"name": "r²SCAN+U (U = 1 eV on Np) fit to collinear orders' energies, with a classical Monte Carlo", "program": "The DFT code and UppASD 6.0.2", "known_error": "Our tests had too few crystals with such spins to give its error."}, "notes": ["These values belong to the calculated collinear order, which may well not be the real one, and another order would have others.", "The couplings are from the energies of collinear orders, with the relaxed crystal held. 14 runs were made, in cells of up to 96 atoms. The k-meshes have 8 to 16 points.", "The Curie–Weiss temperature is much rougher than an ordering temperature, and can have the wrong sign where couplings compete.", "With the same couplings, quantum spins S would have mean-field and Curie–Weiss temperatures (S + 1)/S times as large as these classical ones.", "With a U the couplings and magnons may still be too strong. Classical spins order too low, which can hide that in the temperature.", "The remaining notes are on the crystal's structure and ground state.", "The ground state's moments on neptunium are the spins alone, without the orbital moments that spin–orbit coupling brings. The real moments on neptunium, and their order, may be quite different, or they may vanish.", "With spin–orbit coupling a gap in r²SCAN+U is usually too narrow, so it needn't be nearer the real one than the gap without.", "r²SCAN+U can choose the wrong magnetic order, or give one to a crystal that really has none."], "caution": "Some of these results are doubtful; see the notes after them.", "structure": {"cell": {"a": 5.439, "b": 14.623, "c": 10.706, "beta": 119.33}, "sites": [["Cs", "4e", 0.1703, 0.259, 0.4233], ["Np", "4e", 0.4233, 0.0004, 0.7324], ["S", "4e", 0.1512, 0.5794, 0.4091], ["S", "4e", 0.1868, 0.5964, 0.9223], ["O", "4e", 0.1016, 0.1356, 0.6536], ["O", "4e", 0.1608, 0.005, 0.4311], ["O", "4e", 0.1546, 0.0979, 0.1561], ["O", "4e", 0.2015, 0.0183, 0.8915], ["O", "4e", 0.2735, 0.6326, 0.3344], ["O", "4e", 0.2886, 0.6043, 0.5626], ["O", "4e", 0.3386, 0.6326, 0.0704], ["O", "4e", 0.3415, 0.6182, 0.8452]], "relaxed_in": "r²SCAN+U (U = 1 eV on Np)", "starting_structure": "a measured one from the Crystallography Open Database"}, "values": {"curie_temperature_K": null}, "ground_state": {"method": "r²SCAN+U", "program": "dft", "energy_above_hull_meV_per_atom": 0, "magnetic_order": "ferromagnetic", "kind_of_order_is_decided_in_this_method": false}, "notes_on_the_results": {"notes": ["Because of the f moments of Np, none of the figures below is given as a value.", "They are fitted to E = −Σ J e·e over pairs of unit vectors, so a positive J favours parallel spins. There are 7 couplings, out to 8.7 Å, which take in those of longer bonds. Of the couplings, 1 is too small to tell from none, and taken as none. The fit has no separate term for one bond within that reach, at 8.76 Å, so its coupling is either missing or taken in by others. The fit misses the energies by 0.00 meV per spin, where those energies span 0.17 meV per spin. The spins are Np 4.0 μB, by the orders' net moments. Spin–orbit coupling is left out, and the functional describes the f moments of Np badly, so what follows may be far from the truth.", "The chief couplings in meV, each with the first atom's number of such neighbours: Np–Np +0.03 (1 at 4.85 Å), +0.06 (1 at 5.37 Å), +0.04 (2 at 5.44 Å), −0.01 (1 at 5.44 Å), 0.00 (1 at 6.08 Å), 0.00 (2 at 7.35 Å).", "All of one atom's couplings add up to: Np +0.16 meV.", "In the model this order is stable against every small turn, so no spiral, canting or other order lies lower.", "In a classical Monte Carlo (UppASD) it orders at 0.24 K, against 0.62 K in mean field. In one direction its order has next to no stiffness, since its layers or chains are hardly coupled or since couplings cancel, and a lone layer or chain of such spins never quite orders. So the Monte Carlo's figure is only an estimate: the temperature at which the order spreads across the finite sample that was simulated, or across one of its layers. Whether and where the real crystal orders would depend on its anisotropy and on quantum fluctuations, which are left out. The Curie–Weiss temperature is +0.62 K for these classical spins.", "Magnons, by UppASD's linear spin-wave theory without anisotropy: their band is 0.17 meV wide, and the long waves' energy doesn't go as the square of their wavevector, so no stiffness is given for them.", "The remaining notes are on the crystal's structure and ground state.", "The magnetic order is undecided, since the lowest states are too close to rank with confidence.", "The ground state's band edges weren't searched for again with spin–orbit coupling, so its gap with that may be too wide."]}, "run_times": {"this_property": ["r²SCAN+U single point, 14 runs (spin-polarised): from 79 s (48 atoms, 16 k-points) to 6.0 min (96 atoms, 12 k-points) on 16 vCPUs, summing to 42 min.", "UppASD, classical Heisenberg Monte Carlo temperature scan with the model's ground state and spin waves (4 spins and 16 couplings per cell, supercells of some thousands of spins): 89 s on 16 vCPUs (AMD EPYC).", "Together these used 12 vCPU-hours."]}}